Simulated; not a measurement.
{"formula": "ZnIn2TiO6", "space_group": "R3", "property": "spin–orbit splittings at the band edges", "method": {"name": "r²SCAN with spin–orbit coupling", "program": "dft", "known_error": "In our tests on 11 semiconductors with no atom heavier than tellurium, r²SCAN's split-off energies were typically 5% under the measured ones (in Carrier and Wei, arXiv:cond-mat/0403409), while its gaps are usually too narrow, and its spin splittings have had only one test against measurement (Sakano et al., arXiv:1205.3005)."}, "notes": ["The bands, and so the gap, were made self-consistent with spin–orbit coupling, with no atom moved.", "Coordinates of k are in the reciprocal axes of the conventional cell.", "The remaining notes are on the crystal's structure and ground state.", "The gap in r²SCAN is typically 20 to 30% too narrow, by our tests."], "caution": "The crystal's structure or ground state is in some doubt; see the notes after the results.", "structure": {"cell": {"a": 5.313, "c": 14.198}, "sites": [["Zn", "3a", 0, 0, 0], ["In", "3a", 0, 0, 0.2727], ["In", "3a", 0, 0, 0.7727], ["Ti", "3a", 0, 0, 0.4857], ["O", "9b", 0, 0.3687, 0.2114], ["O", "9b", 0.0511, 0.6822, 0.0506]], "relaxed_in": "r²SCAN", "starting_structure": "a calculated one from the Alexandria database"}, "values": {"r²SCAN_gap_without_the_coupling_eV": 2.92, "r²SCAN_gap_with_the_coupling_eV": 2.92, "valence_top_at": "near k = (0, 0, 1.13)", "conduction_bottom_at": "Γ", "valence_spin_splitting_meV": 8, "conduction_spin_splitting_meV": 0, "conduction_spin_splitting_coefficient_α_eV_Å": "under 0.05"}, "ground_state": {"method": "r²SCAN", "program": "dft", "energy_above_hull_meV_per_atom": 49, "magnetic_order": "none"}, "notes_on_the_results": {"notes": ["Without the coupling, neither edge is a threefold level that lies clear of the other bands, so no split-off energy is given.", "Spins at the valence edge: the band's two branches lie 7.7 meV apart. The edge lies 0.166 Å⁻¹ from the zone-boundary point k = (0, 0, 1.5), where time reversal makes them meet, and 34 meV higher than the band there. That is more than the splitting, so the edge has been moved by something else, and no linear coefficient describes it. Close to that point the band's branches part by 2αk, with α of 0.34 eV Å along [0 0 1] and next to nothing across it, which doesn't count as the edge's.", "Spins at the conduction edge: the band's two branches lie within 1 meV of each other. Near Γ they have no splitting that is linear in k, or one with a coefficient under 0.05 eV Å.", "The remaining notes are on the crystal's structure and ground state.", "The crystal's relaxation moved far from the starting structure."]}, "run_times": {"this_property": ["r²SCAN+SOC single point with band energies (10 atoms, 98 k-points, with a search for the band edges over many further k-points): 13 s on 16 vCPUs (AMD EPYC)."]}}